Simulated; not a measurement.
{"formula": "Rh5CuIn4", "space_group": "P4/mmm", "property": "orbital make-up of the electronic states", "method": {"name": "r²SCAN, with Löwdin's projections of the states", "program": "our DFT code", "known_error": "In our tests on 61 crystals, our DFT code and VASP agreed within 0.05 eV on a centre and 1 point on a share nine times in ten, but another choice of orbitals often changes a share by 10 to 60% of itself, and typically moves a centre by 0.1 eV, or by 0.3 for an early metal's d and 0.7 for a metal's p."}, "notes": ["Our DFT code projects the states on free atoms' orbitals, made orthogonal by Löwdin's method, and our own script averages over energy, so counts and shares are approximate.", "A shell's centre is the mean energy of the middle 80% of its filled states, over all its element's atoms, and its marks are the means around their 10% and 90% points. Its count includes its share of the bonds, so a formally empty shell has one too.", "Energies are from the Fermi level, and states are counted down to −12 eV, or −17 for In 5s and In 5p. A shell may have gaps between its marks, so its centre is a mean and needn't be a level. Weight in a distant band can pull a mark far out, and the centre too.", "Densities of states are of both spins, and are converged to about 5%, except beside narrow peaks and in dips. Those at the Fermi level are averaged over about 0.1 eV, so beside a steep edge they take in its tail.", "The rest of the states lies in shells that aren't named, such as most elements' outer s, or in no orbital, as between the atoms. Most metals' empty p shells aren't projected on, so their neighbours' counts and shares take in part of that weight.", "These states are calculated without spin–orbit coupling, which would split In 5p."], "structure": {"cell": {"a": 3.178, "c": 15.546}, "sites": [["Rh", "1a", 0, 0, 0], ["Rh", "2g", 0, 0, 0.2062], ["Rh", "2g", 0, 0, 0.4117], ["Cu", "1d", 0.5, 0.5, 0.5], ["In", "2h", 0.5, 0.5, 0.1045], ["In", "2h", 0.5, 0.5, 0.3145]], "relaxed_in": "r²SCAN", "starting_structure": "a calculated one from the Alexandria database"}, "values": {"filled_shells": {"Rh 4d": {"electrons_per_atom": 8.5, "centre_eV": -2.35, "lower_mark_eV": -4.4, "upper_mark_eV": -0.8}, "Cu 3d": {"electrons_per_atom": 9.7, "centre_eV": -2.22, "lower_mark_eV": -3.6, "upper_mark_eV": -0.8}, "In 5s": {"electrons_per_atom": 1.0, "centre_eV": -6.87, "lower_mark_eV": -9.1, "upper_mark_eV": -4.0}, "In 5p": {"electrons_per_atom": 2.0, "centre_eV": -4.11, "lower_mark_eV": -7.6, "upper_mark_eV": -1.4}}, "states_at_the_fermi_level_per_eV_per_atom": 0.39, "mean_states_per_eV_per_atom_in_ranges_from_the_fermi_level": {"−1.5 to 0 eV": 1.01, "−0.3 to 0 eV": 0.51, "0 to 0.3 eV": 0.35, "0 to 1.5 eV": 0.4}, "shares_at_the_fermi_level_percent": {"Rh 4d": 75, "In 5p": 11, "Cu 3d": 8, "In 5s": 1, "the rest": 5}, "states_at_the_fermi_level_per_eV_per_atom_of_its_element": {"Rh 4d": 0.59, "Cu 3d": 0.3, "In 5s": 0.011, "In 5p": 0.11}}, "ground_state": {"method": "r²SCAN", "program": "our DFT code", "energy_above_hull_meV_per_atom": 24, "magnetic_order": "none"}, "notes_on_the_results": {"notes": ["Within 1.5 eV of the Fermi level the density of states, per eV and atom and averaged over about 0.1 eV, is highest (2.12) at the lower end of that range. Within 1.5 eV of the Fermi level it is lowest (0.32) at +0.15 eV."]}, "run_times": {"this_property": ["Our DFT code, r²SCAN single point with density of states (10 atoms, 363 k-points, 2,205-point k-mesh for the density of states): 20 s on 16 vCPUs (AMD EPYC)."]}}